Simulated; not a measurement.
{"formula": "LaRhPt2Ga4", "space_group": "R-3m", "property": "optical response and colour of a metal", "method": {"name": "r²SCAN", "program": "dft", "known_error": "In our tests on 21 metals, its reflectance near 633 nm missed the measured one by 4 percentage points in the median, but by 19 to 28 in copper, TiN and AuAl₂, and in an earlier test by 38 in VN."}, "notes": ["The spectrum is that of independent particles, without local fields or spin–orbit coupling. The free electrons' damping isn't calculated, but taken as 0.1 eV. The transitions between bands are smeared by 0.1 eV, and their lifetimes, which would smooth peaks and dips, are left out.", "A reflectance is a flat surface's at normal incidence, and the colour is that of its mirror reflection in daylight. They and ε are means over polarisations. The film is free-standing and has that mean ε, and the sunlight is AM1.5G. The sphere is far smaller than the wavelength, and a value for a range is a mean over photon energy.", "r²SCAN misplaces the f levels of La, so the transitions from or to them are unreliable.", "The lowest plasmon is taken as the first energy at which ε₁ rises through zero with an ε₂ under 2, or under 5 if that zero is sharp. The strongest peak of energy loss can lie far higher. Over 8 eV ε₁ often grazes zero, so the plasmon can be many eV wide, and another zero could have counted. Its energy hasn't been tested against measurement."], "structure": {"cell": {"a": 4.259, "c": 27.167}, "sites": [["La", "3a", 0, 0, 0], ["Rh", "3b", 0, 0, 0.5], ["Pt", "6c", 0, 0, 0.2323], ["Ga", "6c", 0, 0, 0.1337], ["Ga", "6c", 0, 0, 0.4035]], "relaxed_in": "r²SCAN", "starting_structure": "a calculated one from the Alexandria database"}, "values": {"unscreened_plasma_energy_of_free_electrons_eV": 4.42, "least_unscreened_plasma_energy_over_polarisations_eV": 2.73, "polarisation_of_plasmon_and_onset": "across c", "lowest_plasmon_eV": 14.56, "interband_onset_eV": null, "reflectance_percent": {"450 nm": 44, "550 nm": 47, "633 nm": 49, "650 nm": 51}, "permittivity_at_633_nm": {"ε1": -0.76, "ε2": 14}, "interband_ε2": {"0.5 eV": 20, "0.75 eV": 44, "1 eV": 49, "1.25 eV": 29, "1.5 eV": 19, "2 eV": 14, "3 eV": 12, "5 eV": 8.2}, "plasmonic_quality_−ε1/ε2_at_633_nm": 0.06, "colour_CIELAB": {"L*": 75, "a*": 0, "b*": 3, "C*": 3}, "sunlight_absorbed_by_an_opaque_piece_percent": 43, "daylight_through_a_10_nm_film_percent": 31, "width_of_hyperbolic_range_eV": 0.0, "absorption_of_a_small_sphere_in_water_um2_per_um3": {"400 to 700 nm": 18, "700 to 1350 nm": 5.4}, "mean_interband_ε2_from_800_to_2500_nm": 34}, "ground_state": {"method": "r²SCAN", "program": "dft", "energy_above_hull_meV_per_atom": 106, "magnetic_order": "none"}, "notes_on_the_results": {"notes": ["The free electrons' plasma energy is 4.42 eV (5.1 across c and 2.7 along c). The plasmon is given for light polarised across c, where the crystal conducts best. That polarisation's ε₁ first rises through zero at 0.71 eV, but with an ε₂ of 46 that is too damped to count as a plasmon. The lowest zero that is sharp, or has little loss, is the plasmon at 14.56 eV.", "Up to 8 eV, the mean ε₂ of the transitions between bands has a local peak of 54 at 0.9 eV. For light polarised across c, the ε₂ of the transitions between bands is already over 1 at 0.3 eV, the lowest energy that is looked at, so no onset is given. A clear window, in which it stays under 1 just above the plasmon, is looked for only where the plasmon lies under 5 eV.", "At 633 nm, by axis, ε is −2.2 + 13i across c and 2.2 + 16i along c. Depending on the polarisation, it reflects 50% across c and 47% along c, a contrast of 3 points.", "The absorption of a small sphere of it in water has no strong, clear peak between 0.5 and 5 eV, but rises to 51 μm² per μm³ by 5 eV. The sphere's plasmon needs ε₁ near −3.5 and a small ε₂.", "From 2.42 eV to 3.73 eV, ε₁ is negative for one polarisation and positive for another, and that is the widest of several such stretches. But to count as hyperbolic it has to be larger in size than ε₂ in both, and no such range is 0.05 eV wide. Within that stretch it comes nearest at 3.52 eV, where ε is −1.4 + 9.2i across c and 1.3 + 8.8i along c."]}, "run_times": {"this_property": ["r²SCAN single point with independent-particle optics (8 atoms, 400 k-points, 129 bands, k·p interpolation between the k-points): 76 s on 4 vCPUs (Intel Xeon)."]}}